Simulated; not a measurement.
{"material": "amorphous Ti₈₅Hf₁₅ oxide", "family": "optical oxide films and glasses", "design": {"base": "Ti", "second": "Hf", "second_percent": 15, "third": null, "third_percent": 0, "fourth": null, "fourth_percent": 0}, "nominal_atomic_percent": {"Hf": 5.0, "O": 66.67, "Ti": 28.33}, "method": "The learned potential PET-MAD-S 1.6 cooled 6 melts of about 99 atoms (starting temperature 2700 to 3600 K) at 59 to 79 K/ps, with its pressure corrected to DFT's, to 45% of their starting temperature, and then to 300 K in a few ps. r²SCAN+rVV10 then relaxed each glass's atoms and volume at 0 K. Springs kept the hot anions from pairing. So fast a quench leaves more disorder than a real glass has, and the composition may really crystallise or unmix. VASP then calculated the cells in r²SCAN+rVV10 at one k-point, without spin. A cell counts as relaxed if no force is over 0.15 eV/Å. A learned potential proposes how the ions follow a strain or a field, and directions in which it slides are pinned. That can leave one cell's modulus a fifth too high. The moduli are Voigt's averages, an upper bound. Neighbours are counted within 1.32 times the cation's usual distance to its three nearest anions, and their means are over the cations. The mean bond length averages each kind of bond's median. The formation energy is from the elements' crystals and molecules, whose runs had their own cutoff and k-meshes, with no correction. The electrons' responses are plain r²SCAN's. The spectrum is of independent electrons on a finer mesh, with the empty bands raised by HSE06's shift. Tauc's line is fitted where α is 30,000 to 200,000 per cm, and no gap is given where it ends well below the cells' lowest transitions. The index is at 633 nm, from ε∞ in a finite field, with that spectrum's dispersion.", "check_against_measurements": {"summary": "Against measurements on dense films and bulk glasses of oxides and oxynitrides, this method's mean error, and its root-mean-square error in a change, were: density 1% low and 5% (45 cases); Young's modulus 18% low and 21% (29 cases); index 1% high and 3% (34 cases); dielectric constant κ 3% low and 37% (76 cases); Tauc gap 13% low and 23% (31 cases, and 1 with no value). Over amorphous materials of all sorts, they were 1% high and 2% for 50 bond lengths, and 1% high and 13% for 53 coordination numbers. No formation energy or thermal conductivity was compared.", "properties": {"density": {"bar": "met", "least_change_taken_as_resolved": "12%"}, "Young's modulus": {"bar": "missed, with an error in a change of 21% (23% among films), against a bar of 11% and 64% for predicting no change", "least_change_taken_as_resolved": "26%"}, "refractive index": {"bar": "missed, with an error in a change of 4.1% among films, against a bar of 3.5% and 19% for predicting no change", "least_change_taken_as_resolved": "7%"}, "dielectric constant κ": {"bar": "missed, with an error in a change of 37% (45% among films), against a bar of 15% and 90% for predicting no change", "least_change_taken_as_resolved": "57%"}, "Tauc gap": {"bar": "missed, with an error in a change of 23%, against a bar of 9% and 39% for predicting no change", "least_change_taken_as_resolved": "26%"}, "mean bond length": {"bar": "missed, with an error in a change of 2.7% among films, against a bar of 2% and 22% for predicting no change", "least_change_taken_as_resolved": "4%"}, "mean coordination number": {"bar": "missed, with an error in a change of 13% (15% among films), against a bar of 10% and 69% for predicting no change", "least_change_taken_as_resolved": "17%"}}}, "density_g_per_cm3": {"mean": 4.767, "standard_error": 0.045, "cells": 6}, "youngs_modulus_gpa": {"mean": 122.628, "standard_error": 4.776, "cells": 6}, "refractive_index": {"mean": 2.368, "standard_error": 0.009, "cells": 4}, "static_dielectric_constant": {"mean": 29.157, "standard_error": 0.893, "cells": 4}, "tauc_gap_ev": {"mean": 4.095, "standard_error": 0.047, "cells": 4}, "mean_coordination": {"mean": 5.712, "standard_error": 0.027, "cells": 6}, "mean_bond_length_angstrom": {"mean": 1.968, "standard_error": 0.003, "cells": 6}, "formation_energy_ev_per_atom": {"mean": -3.363, "standard_error": 0.004, "cells": 6}, "reuss_lower_bound_on_youngs_modulus_gpa": 112.609, "neighbours": {"Hf": {"O": {"number": 6.767, "median_distance_angstrom": 2.118}}, "O": {"Hf": {"number": 0.513, "median_distance_angstrom": 2.118}, "Ti": {"number": 2.343, "median_distance_angstrom": 1.935}}, "Ti": {"O": {"number": 5.524, "median_distance_angstrom": 1.935}}}, "spectrum": {"note": "Near and below the gap it includes the defect states that so fast a quench leaves.", "photon_energy_ev": [3.1, 3.6, 4.1, 4.6, 5.1, 5.6, 6.1, 6.6, 7.1], "epsilon_2": [0.0, 0.0, 0.061, 1.347, 4.438, 6.596, 6.745, 6.162, 5.74]}, "notes_on_the_results": {"remarks": ["HSE06's highest filled and lowest empty levels at Γ, which may be a defect's, lie 4.35, 3.97, 4.15, 4.01 eV apart in the cells. It puts the six levels on each side of the gap 1.19 eV further apart, on average, than r²SCAN does.", "Tauc's line is fitted to the cells' mean r²SCAN spectrum of independent electrons, raised by that much, where α is 30,000 to 200,000 cm⁻¹. α first reaches 10,000 cm⁻¹ at 4.25 eV and 100,000 cm⁻¹ at 4.60 eV.", "The cells' own indices are 2.348, 2.390, 2.367, 2.366, and those cells' mean density is 4.803 g/cm³."]}, "run_times": ["melt and quench on the learned potential PET-MAD-S 1.6 (with VASP's single points, to correct its pressure), 6 runs (99 atoms): 7,131 to 10,180 s each on 4 vCPUs (AMD EPYC).", "r²SCAN+rVV10 relaxation in VASP, 6 runs (99 atoms): 408 to 2,643 s each on 16 vCPUs (AMD EPYC, Intel Xeon).", "r²SCAN response to a field in VASP, 4 runs (99 atoms): 1,397 to 2,254 s each on 16 vCPUs (AMD EPYC).", "r²SCAN+rVV10 force constants in VASP, 4 runs (99 atoms): 884 to 1,398 s each on 16 vCPUs (AMD EPYC, Intel Xeon).", "r²SCAN+rVV10 elastic constants in VASP, 6 runs (99 atoms): 974 to 1,946 s each on 16 vCPUs (AMD EPYC, Intel Xeon).", "HSE06 levels in VASP, 4 runs (99 atoms): 181 to 338 s each on 16 vCPUs (AMD EPYC, Intel Xeon).", "r²SCAN optical spectrum in VASP, 4 runs (99 atoms): 601 to 1,185 s each on 16 vCPUs (AMD EPYC)."]}